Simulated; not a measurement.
{"subject": "Segregation of Mg in place of Al to the Σ3 (111)[1-10] symmetric tilt boundary of RhAl (CsCl type)", "series": ["Guests in place of Al at the Σ3 (111)[1-10] symmetric tilt boundary of RhAl (CsCl type), in which the guest changes", "Mg in place of Al at the grain boundaries of RhAl (CsCl type), in which the boundary changes"], "method": "Plane-wave PAW r²SCAN, at a cutoff of 450 eV, with no spin–orbit coupling, zero-point energy or entropy. The periodic cell has 112 sites and one guest for every 0.61 nm² of the boundary, 8.4 Å from its images. Its size is fixed, and its second boundary, whose atoms are held, is 12.4 Å away. The learned potential PET-MAD proposed forms at the boundary from 24 starts. r²SCAN relaxed 2 of those forms, mostly the likeliest to be lowest. The perfect crystal, in a cell of 128 sites, was searched likewise. Throughout, the perfect crystal included, the guest replaces one Al atom. It may prefer another sort of site, which isn't compared here. A guest beside a vacancy wasn't tried, and a large one may lie lower there. Relaxations ran to 0.015 eV/Å, looser than the program's default, on 6 k-points with a Gaussian smearing of 0.25 eV. Each energy is a single point on 39 k-points, at a smearing of 0.15 eV, with a search for lower electronic states, extrapolated to no smearing. In those the program solves a few k-points and interpolates to the rest, which isn't its default, and the search's trials take a coarser mesh. The other cells' meshes are about as dense. The other methods are such single points on r²SCAN's lowest structures, scaled to their own volume of RhAl: PBEsol (360 eV, lengths × 0.9977) and RPBE (360 eV, lengths × 1.0142). Neighbours are an element's atoms up to 1.25 times as far as its nearest. A Bader charge is left out where the program warned that the basins are ill-defined. A segregation energy is a form's energy less that of the guest's lowest form in the perfect crystal, so a negative one means that the boundary binds it. Whether the guest would dissolve or precipitate isn't tested.", "known_errors": "In our tests on 6 cases in conducting compounds, twice the area moved the lowest segregation energy by 0.03 eV on average (3% of the mean size, and at most 0.05 eV), and the change in the work of separation by 0.02 eV on average (2% of the mean size, and at most 0.03 eV). Harder searches on other potentials found a form over 0.05 eV lower, in the bulk or at the boundary, in 1 of 20 random cases, and on the faces in 1 of 20. The wider cells were of NiAl, RuAl and TiN, the searches were in those, ZrN and TaN, and neither had a silicide or an antisite.", "lab_check": "Too few measurements could be compared to pass or fail our segregation energies in conducting compounds. Against the only one, a loosely measured free energy in NiAl, r²SCAN bound the guest too strongly, by 438% of the measured size.", "clean_boundary": {"method": "r²SCAN", "crystal": "CsCl type", "sigma": 3, "disorientation_deg": 60.0, "energy_J_m2": 1.667, "excess_volume_A": 0.4, "work_of_separation_J_m2": 3.26, "roomiest_hole_radius_A": 2.08, "roomiest_hole_radius_in_the_bulk_A": 1.67, "repeat_in_coincidence_cells": 1, "found_by": "A search of 989 trials on interatomic potentials, ranked by the learned PET-MAD, varied the grains' slide, the boundary's number of atoms and its repeat, at the crystal's composition. r²SCAN relaxed the lowest candidates, and this is the lowest of those that ended soundly, or the simplest that ties with it."}, "in_the_perfect_crystal": [{"form": "in place of Al", "r²SCAN": {"site_without_the_guest": {"neighbours": "8 Rh at a mean 2.58 Å and 6 Al at a mean 2.98 Å", "Voronoi_volume_A3": 13.2}, "guest_to_neighbours_A": {"Rh": [2.62, 2.62, 2.62, 2.62, 2.62, 2.62, 2.62, 2.63], "Al": [2.97, 2.97, 2.97, 2.97, 2.97, 2.97]}, "guest_Voronoi_volume_A3": 13.7, "largest_move_of_the_host_A": 0.05, "guest_Bader_charge_e": 1.61}}], "at_the_boundary": [{"form": "in place of Al, 2.7 Å from the plane (the tightest site)", "such_places_per_nm2": 13.02, "r²SCAN": {"site_without_the_guest": {"neighbours": "8 Rh at a mean 2.61 Å and 6 Al at a mean 2.93 Å", "Voronoi_volume_A3": 13.3}, "guest_to_neighbours_A": {"Rh": [2.61, 2.61, 2.61, 2.65, 2.65, 2.65, 2.68, 2.78], "Al": [2.85, 2.85, 2.85, 2.99, 2.99, 2.99]}, "guest_Voronoi_volume_A3": 13.8, "largest_move_of_the_host_A": 0.06, "segregation_energy_eV": 0.1}}, {"form": "in place of Al, 1.2 Å from the plane (the roomiest site)", "such_places_per_nm2": 13.02, "r²SCAN": {"site_without_the_guest": {"neighbours": "4 Al at a mean 2.75 Å and 7 Rh at a mean 2.60 Å", "Voronoi_volume_A3": 13.6}, "guest_to_neighbours_A": {"Al": [2.45, 2.86, 2.86, 2.86], "Rh": [2.52, 2.59, 2.59, 2.59, 2.8, 2.8, 2.8]}, "guest_Voronoi_volume_A3": 14.4, "largest_move_of_the_host_A": 0.09, "segregation_energy_eV": 0.35}}], "lowest_form": {"segregation_energy_eV": {"r²SCAN": 0.1, "PBEsol": 0.08, "RPBE": 0.09}, "agreement": "The methods agree on the sign. In r²SCAN, PBEsol and RPBE the guest prefers the bulk. They span 0.02 eV, or 20% of the largest."}, "cohesion": {"method": "The cell is parted at a weak cut, though not the weakest, by 13 Å of vacuum, with a dipole correction, and relaxed. The change in the work of separation is the guest's energy on the faces less that in its lowest form at the boundary (Rice and Wang's measure), so a positive one strengthens it and a negative one embrittles it. This is ideal brittle parting, with no plasticity, and it matters only as far as the guest gathers there. r²SCAN relaxed 2 of the potential's forms on the faces.", "lab_check": "Too few measurements could be compared to pass or fail our changes to cohesion in conducting compounds. r²SCAN had the right sign for 0 of 2 guests that mechanical tests find to strengthen NiAl's boundaries, or for 2 of 2 with the guest left where the cut finds it. No other compound was checked.", "doubts": ["Some of these results are doubtful; see the notes after them."], "with_the_guest_in_its_lowest_form_on_or_just_under_either_face": {"form": "in place of Al, 0.3 Å beyond the outermost plane of a face that ends in Al", "r²SCAN": {"site_without_the_guest": {"neighbours": "4 Rh at a mean 2.57 Å and 3 Al at a mean 2.86 Å"}, "guest_to_neighbours_A": {"Rh": [2.73, 2.73, 2.73, 2.79], "Al": [3.0, 3.0, 3.0]}, "largest_move_of_the_host_A": 0.05, "guest_Bader_charge_e": 1.46, "change_in_work_function_eV": -0.42, "segregation_energy_eV": -0.36}, "change_in_work_of_separation_eV_per_guest": {"r²SCAN": -0.46, "PBEsol": -0.53, "RPBE": -0.48}, "at_this_coverage": {"r²SCAN": {"J_m2": -0.12, "percent_of_the_clean_work": -3.7}}, "agreement": "The methods agree on the sign. In r²SCAN, PBEsol and RPBE it lowers the work of this parting, which may not be the easiest. They span 0.07 eV, or 13% of the largest."}, "with_the_guest_left_where_that_cut_finds_it": "That cut misses the guest, which stays 1.4 Å under a face.", "notes_on_the_results": {"doubts": ["So its faces are metastable, and the value of a guest that disturbs them is unsure by up to about 0.3 eV."]}}, "structure": {"about": "The lowest form at the boundary, relaxed in r²SCAN, in Å, from the guest outwards. The boundary is normal to z.", "cell": [[8.425, 0.0, 0.0], [4.212, 7.296, 0.0], [0.0, 0.0, 24.867]], "atoms": "Mg 0.00 0.00 0.00; Rh 2.14 -1.24 0.82; Rh 0.00 2.48 0.82; Rh -2.14 -1.24 0.82; Rh 0.00 -2.47 -0.96; Rh 2.14 1.24 -0.96; Rh -2.14 1.24 -0.96; Rh 0.00 0.00 -2.68; Rh 0.00 0.00 2.78; Al 2.10 1.21 1.50; Al 0.00 -2.43 1.50; Al -2.10 1.21 1.49; Al -2.10 -1.21 -1.74; Al 2.10 -1.21 -1.74; Al 0.00 2.42 -1.74; Al 2.11 3.65 0.01; Al 4.21 0.00 0.01; Al 0.00 -2.43 -3.50; Al -2.11 1.22 -3.50; Al 2.11 1.22 -3.50; Al 2.11 1.22 3.94; Al -2.11 1.22 3.94; Al 0.00 -2.43 3.94; Rh 4.21 2.43 0.82; Rh -4.21 -2.43 -0.96; Rh -2.11 -3.64 -2.65; Rh -4.21 0.00 -2.65; Rh -2.11 -1.21 -4.36; Rh 2.11 -1.21 -4.36; Rh 0.00 2.44 -4.36; Rh 2.10 -3.65 2.74; Rh -2.10 -3.65 2.74; Rh 4.21 0.01 2.74; Al -4.21 -2.43 1.50; Al 4.21 2.43 -1.76; Al 0.00 0.00 -5.24; Rh 2.11 -1.22 4.66; Rh 0.00 2.44 4.66; Rh -2.11 -1.22 4.66; Al 0.00 0.00 5.43; Al -4.21 -2.43 -3.50; Al -4.21 -2.43 3.94; Rh 0.00 -2.43 -6.04; Rh -2.11 1.22 -6.04; Rh 2.11 1.22 -6.04; Rh 4.21 2.44 -4.36; Al -2.11 -3.64 -5.23; Al 2.11 -3.64 -5.23; Al 4.21 0.00 -5.23; Rh 4.21 2.43 4.65; Rh 0.00 -2.43 6.40; Rh 2.11 1.22 6.40; Rh -2.11 1.22 6.40; Al 4.21 0.00 5.43; Al 2.11 -3.65 5.43; Al -2.11 -3.65 5.43; Al 6.32 3.65 0.01; Al -2.10 -1.21 -7.00; Al 2.11 -1.21 -7.00; Al 0.00 2.44 -7.00; Al 2.11 -1.21 7.20; Al -2.11 -1.21 7.20; Al 0.00 2.43 7.20; Rh -4.21 -2.43 -6.04; Rh -6.31 -3.64 -2.65; Rh 0.00 0.01 -7.78; Rh -4.21 -2.43 6.40; Rh 0.00 0.00 8.08; Al 4.21 2.44 -7.00; Al 4.21 2.43 7.20; Al 0.00 -2.43 -8.49; Al -2.10 1.22 -8.49; Al 2.11 1.22 -8.49; Rh -2.10 -3.64 -7.78; Rh 2.11 -3.64 -7.78; Rh 4.21 0.01 -7.78; Rh -2.11 -3.65 8.08; Rh 2.11 -3.65 8.08; Rh 4.21 0.00 8.08; Al 0.00 -2.43 8.94; Al -2.11 1.22 8.94; Al 2.11 1.22 8.94; Al -4.21 -2.43 -8.49; Rh -2.10 -1.21 -9.72; Rh 2.11 -1.21 -9.72; Rh 0.00 2.44 -9.72; Rh -2.11 -1.21 9.79; Rh 2.11 -1.21 9.79; Rh 0.00 2.44 9.79; Al -4.21 -2.43 8.94; Al 0.00 0.00 10.67; Rh 4.21 2.44 -9.72; Rh 4.21 2.44 9.79; Al 0.00 -2.43 -10.94; Al -2.10 1.22 -10.94; Al 2.11 1.22 -10.94; Al -2.11 -3.64 10.67; Al 2.11 -3.64 10.67; Al 4.21 0.00 10.67; Rh 0.00 0.01 -11.65; Rh 0.00 -2.43 11.47; Rh -2.11 1.22 11.47; Rh 2.11 1.22 11.47; Al -4.21 -2.43 -10.94; Rh -2.10 -3.64 -11.65; Rh 2.11 -3.64 -11.65; Rh 4.21 0.01 -11.65; Rh -4.21 -2.43 11.47; Al -2.10 -1.21 -12.42; Al 2.11 -1.21 -12.42; Al 0.00 2.44 -12.42; Al 4.21 2.44 -12.42"}, "run_times": ["relaxations with the learned potential PET-MAD, which propose the guest's sites, 3 runs (112 to 128 atoms): 48 to 88 s each on 16 vCPUs (AMD EPYC).", "r²SCAN relaxation, 10 runs (112 to 128 atoms): 104 to 471 s each on 8 vCPUs (AMD EPYC, AMD EPYC 9755, Intel Xeon).", "r²SCAN single point, with a search for lower electronic states, in the DFT code (128 atoms): 32 s on one H100.", "r²SCAN single point, with a search for lower electronic states, in the DFT code, 3 runs (112 to 128 atoms): 302 to 1,842 s each on 16 vCPUs (Intel Xeon).", "PBEsol stresses of the perfect crystal, for its lattice, in the DFT code (2 atoms): 10 s on 16 vCPUs (AMD EPYC).", "PBEsol single point, with a search for lower electronic states, in the DFT code (128 atoms): 100 s on 16 vCPUs (AMD EPYC).", "PBEsol single point, with a search for lower electronic states, in the DFT code (128 atoms): 21 s on one H100.", "RPBE stresses of the perfect crystal, for its lattice, in the DFT code (2 atoms): 8 s on 16 vCPUs (AMD EPYC).", "RPBE single point, with a search for lower electronic states, in the DFT code (128 atoms): 118 s on 16 vCPUs (Intel Xeon).", "RPBE single point, with a search for lower electronic states, in the DFT code (128 atoms): 17 s on one H200.", "r²SCAN single point, with a search for lower electronic states, in the DFT code, 3 runs (112 atoms): 775 to 1,222 s each on 8 vCPUs (Intel Xeon).", "PBEsol single point, with a search for lower electronic states, in the DFT code, 5 runs (112 atoms): 294 to 1,980 s each on 8 vCPUs (AMD EPYC, Intel Xeon).", "RPBE single point, with a search for lower electronic states, in the DFT code, 5 runs (112 atoms): 403 to 572 s each on 8 vCPUs (AMD EPYC, Intel Xeon).", "r²SCAN single point, with a search for lower electronic states, in the DFT code (112 atoms): 47 s on one H200."]}